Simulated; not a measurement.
{"formula": "La4AsP2O", "space_group": "Cmcm", "property": "orbital make-up of the electronic states", "method": {"name": "r²SCAN+rVV10, with Löwdin's projections of the states", "program": "our DFT code", "known_error": "In our tests on 61 crystals, our DFT code and VASP agreed within 0.05 eV on a centre and 1 point on a share nine times in ten, but another choice of orbitals often changes a share by 10 to 60% of itself, and typically moves a centre by 0.1 eV, or by 0.3 for an early metal's d and 0.7 for a metal's p."}, "notes": ["Our DFT code projects the states on free atoms' orbitals, made orthogonal by Löwdin's method, and our own script averages over energy, so counts and shares are approximate.", "A shell's centre is the mean energy of the middle 80% of its filled states, over all its element's atoms, and its marks are the means around their 10% and 90% points. Its count includes its share of the bonds, so a formally empty shell has one too.", "What a shell has below the lowest energy that is counted, as in the 2s bands of N, O and F, is left out, so its count can be short.", "Energies are from the Fermi level, and states are counted down to −12 eV, or −17 for As 4s. A shell may have gaps between its marks, so its centre is a mean and needn't be a level. Weight in a distant band can pull a mark far out, and the centre too.", "Densities of states are of both spins, and are converged to about 5%, except beside narrow peaks and in dips. Those at the Fermi level are averaged over about 0.1 eV, so beside a steep edge they take in its tail.", "The rest of the states lies in shells that aren't named, such as most elements' outer s, or in no orbital, as between the atoms. Most metals' empty p shells aren't projected on, so their neighbours' counts and shares take in part of that weight.", "The d shell of La is wide enough to take in part of the neighbours' states, so its weight in the filled states and at the Fermi level can be too high.", "The f shell of La is empty in the free atom, so its count is mixed in from other states, and its weight in the filled states and at the Fermi level depends much on the projection."], "structure": {"cell": {"a": 4.206, "b": 13.729, "c": 14.683}, "sites": [["La", "4a", 0, 0, 0], ["La", "4c", 0, 0.4329, 0.25], ["La", "8f", 0, 0.2693, 0.6259], ["As", "4c", 0, 0.1079, 0.25], ["P", "8f", 0, 0.3642, 0.0577], ["O", "4c", 0, 0.8403, 0.25]], "relaxed_in": "r²SCAN+rVV10", "starting_structure": "a calculated one from the Alexandria database"}, "values": {"filled_shells": {"La 5d": {"electrons_per_atom": 1.8, "centre_eV": -3.06, "lower_mark_eV": -8.0, "upper_mark_eV": -0.8}, "La 4f": {"electrons_per_atom": 0.2, "centre_eV": -2.53, "lower_mark_eV": -5.6, "upper_mark_eV": -1.1}, "As 4s": {"electrons_per_atom": 1.6, "centre_eV": -10.27, "lower_mark_eV": -10.4, "upper_mark_eV": -9.9}, "As 4p": {"electrons_per_atom": 3.9, "centre_eV": -2.2, "lower_mark_eV": -3.1, "upper_mark_eV": -1.6}, "P 3p": {"electrons_per_atom": 3.8, "centre_eV": -2.51, "lower_mark_eV": -3.4, "upper_mark_eV": -1.8}, "O 2p": {"electrons_per_atom": 4.7, "centre_eV": -4.72, "lower_mark_eV": -5.0, "upper_mark_eV": -3.6}}, "states_at_the_fermi_level_per_eV_per_atom": 0.4, "mean_states_per_eV_per_atom_in_ranges_from_the_fermi_level": {"−1.5 to 0 eV": 0.13, "−0.3 to 0 eV": 0.33, "0 to 0.3 eV": 0.42, "0 to 1.5 eV": 0.63}, "shares_at_the_fermi_level_percent": {"La 5d": 82, "La 4f": 7, "P 3p": 3, "As 4p": 2, "O 2p": 2, "the rest": 5}, "states_at_the_fermi_level_per_eV_per_atom_of_its_element": {"La 5d": 0.66, "La 4f": 0.052, "As 4s": 0.004, "As 4p": 0.05, "P 3p": 0.046, "O 2p": 0.049}}, "ground_state": {"method": "r²SCAN+rVV10", "program": "our DFT code", "energy_above_hull_meV_per_atom": 50, "magnetic_order": "none"}, "notes_on_the_results": {"notes": ["Within 1.5 eV of the Fermi level the density of states, per eV and atom and averaged over about 0.1 eV, is highest (1.24) at the upper end of that range. Unaveraged, it is under 0.002, as in a gap or a very light band, from about −0.98 to −0.68 eV."]}, "run_times": {"this_property": ["Our DFT code, r²SCAN+rVV10 single point with density of states (16 atoms, 243 k-points, 1,280-point k-mesh for the density of states): 69 s on 16 vCPUs (AMD EPYC)."]}}